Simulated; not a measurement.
{"formula": "Rb2Sc2SnS6", "space_group": "C2/m", "property": "Mössbauer parameters", "of": {"nucleus": "119Sn"}, "method": {"name": "r²SCAN+rVV10", "program": "dft", "known_error": "In our tests its isomer shifts missed 27 measured ones by 0.12 mm/s on average, and its splittings were typically a quarter off, and too large for tin(II)."}, "notes": ["The parameters are for atoms at rest. Velocities are for the γ ray of 23.87 keV. The splitting has the sign of eQVzz, for the excited level's tabulated quadrupole moment Q of −132 mb (Stone, IAEA, INDC(NDS)-0833, 2021).", "The isomer shift is against CaSnO₃ or SnO₂, from the density at the nucleus by a straight line that is fitted to the measured shifts of 27 sites. How well it ranks similar crystals hasn't been tested.", "Spin–orbit coupling is left out, which can move the gradients at and beside Sn. In our tests it moved some heavy elements' by next to nothing, and Bi's in Bi₂Se₃ by over half.", "The remaining notes are on the crystal's structure and ground state.", "The gap in r²SCAN+rVV10 is typically 20 to 30% too narrow, by our tests."], "structure": {"cell": {"a": 6.499, "b": 11.272, "c": 8.089, "beta": 105.87}, "sites": [["Rb", "4g", 0, 0.1683, 0], ["Sc", "4h", 0, 0.3327, 0.5], ["Sn", "2c", 0, 0, 0.5], ["S", "4i", 0.2678, 0, 0.3182], ["S", "8j", 0.2282, 0.1646, 0.6829]], "relaxed_in": "r²SCAN+rVV10", "starting_structure": "a calculated one from the Alexandria database"}, "values": {"sites": {"Sn": {"isomer_shift_mm_per_s": 1.04, "quadrupole_splitting_mm_per_s": 0.15, "Vzz_1e21_V_per_m2": -1.75, "asymmetry": 0.45, "Vzz_axis": "at 13° to its shortest bond (to S)"}}}, "ground_state": {"method": "r²SCAN+rVV10", "program": "dft", "energy_above_hull_meV_per_atom": 13, "magnetic_order": "none"}, "notes_on_the_results": {"notes": ["By Löwdin's projections, Sn's valence shell holds 1.14 s and 1.98 p electrons, of which the p orbital along the axis of Vzz holds 0.67 electrons, and the two across it 0.65 each on average. These counts move charge from anions to cations, so they compare only between sites with like neighbours, and to about 0.03 electron. In our tests an imbalance of under 0.2 electron followed the gradient poorly. In a few test crystals an s electron was worth about +3.6 mm/s of shift, and a p electron −0.4."]}, "run_times": {"this_property": ["r²SCAN+rVV10 single point with electric field gradients (11 atoms, 180 k-points): 14 s on 16 vCPUs (Intel Xeon).", "r²SCAN+rVV10 single point (11 atoms, 180 k-points): 13 s on 16 vCPUs (Intel Xeon).", "Together these used 7.2 vCPU-minutes."]}}